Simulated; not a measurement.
{"formula": "Ta4GeSi", "space_group": "P4/mcc", "property": "plasma frequency and Fermi velocity", "method": {"name": "r²SCAN", "program": "The DFT code and BoltzTraP2 26.3.1", "known_error": "In our tests on 28 metals, its plasma frequencies missed the measured ones by 13% in the median and were mostly too high, most of all in the magnets Fe and FeSn, at 1.7 and 2.6 times the measured."}, "notes": ["BoltzTraP2 interpolated the bands from 1716 irreducible k-points. The sums over the Fermi surface are at 300 K, without spin–orbit coupling. The plasma frequency is Drude's, unscreened. All electrons are taken to have one mean free path λ, which isn't calculated. Correlations that make electrons heavier are left out."], "values": {"plasma_frequency_eV": 3.25, "rms_fermi_velocity_1e5_m_per_s": 3.44, "resistivity_times_mean_free_path_1e-16_ohm_m2": 17.5, "lowest_plasma_frequency_eV": 3.01, "highest_plasma_frequency_eV": 3.68, "resistivity_times_mean_free_path_along_best_axis_1e-16_ohm_m2": 14.7, "resistivity_times_mean_free_path_along_worst_axis_1e-16_ohm_m2": 19.3}, "structure": {"cell": {"a": 6.193, "c": 5.121}, "sites": [["Ta", "8m", 0.1685, 0.3439, 0], ["Ge", "2a", 0, 0, 0.25], ["Si", "2c", 0.5, 0.5, 0.25]], "relaxed_in": "r²SCAN", "starting_structure": "a calculated one from the Alexandria database"}, "ground_state": {"method": "r²SCAN", "program": "dft", "energy_above_hull_meV_per_atom": 36, "magnetic_order": "none"}, "notes_on_the_results": {"notes": ["The plasma frequency is 3.01 eV in the ab plane and 3.68 along c, with a root mean square of 3.25. On their own k-mesh, these sums have 0.56 states per eV and atom at the Fermi level.", "The resistivity times λ is 19.3 × 10⁻¹⁶ Ω m² in the ab plane and 14.7 along c, with a harmonic mean of 17.5.", "The remaining notes are on the crystal's structure and ground state.", "Spin–orbit coupling takes the ground state's density of states at the Fermi level from 0.55 to 0.41 per eV per atom."]}, "run_times": {"this_property": ["r²SCAN single point with band energies (12 atoms, 250 k-points, bands at 48 k-points): 20 s on 4 vCPUs (AMD EPYC).", "r²SCAN single point with band energies, 9 runs (12 atoms, 250 k-points): from 9 s (bands at 115 k-points) to 24 s (bands at 858 k-points) on 16 vCPUs (AMD EPYC), summing to 2.4 min.", "BoltzTraP2, band interpolation and Boltzmann transport, 5 runs (12 atoms): from 3 s (8 bands, 48 irreducible k-points) to 24 s (9 bands, 1,716 irreducible k-points) on 4 vCPUs (AMD EPYC), summing to 43 s.", "Together these used 43 vCPU-minutes."]}}